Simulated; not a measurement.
{"formula": "BeSnAsP", "space_group": "Cc", "property": "shifts of the vibrations at Γ with pressure", "method": {"name": "harmonic modes at Γ, from force constants by perturbation theory in r²SCAN, in cells with 2% less and more volume, with the shape and atoms relaxed", "program": "The DFT code, with our own scripts for the modes and their slopes", "known_error": "In our tests on 14 insulators without moments, half of 62 measured slopes, all under 10 cm⁻¹ per GPa, were met within 0.4, and nine in ten within 1.1."}, "notes": ["A Grüneisen parameter is −d ln ν/d ln V, and a slope is that times the frequency over the bulk modulus, both at zero pressure and 0 K.", "In our tests, two codes' Grüneisen parameters differed by up to 0.15 for lines above 170 cm⁻¹, and mostly by up to 0.4 for those from 90 to 150, and none under 90 was compared. For a line near 90 cm⁻¹ that pressure softens fast, they were −5.9 and −4.4.", "Polar modes are taken at their transverse frequencies.", "The cell's angles change too, so the axes' changes needn't add up to the volume's.", "The values leave out spin–orbit coupling."], "structure": {"cell": {"a": 7.8, "b": 7.793, "c": 6.754, "beta": 125}, "sites": [["Be", "4a", 0, 0.1161, 0], ["Sn", "4a", 0.0118, 0.3711, 0.4994], ["As", "4a", 0.354, 0.152, 0.2493], ["P", "4a", 0.406, 0.4002, 0.7498]], "relaxed_in": "r²SCAN", "starting_structure": "a calculated one from the Open Quantum Materials Database"}, "values": {"highest_mode_slope_cm-1_per_GPa": 13.9, "highest_mode_gruneisen_parameter": 1.82, "least_gruneisen_parameter_of_modes_from_50_cm-1": -0.6, "modes": [{"frequency_cm-1": 93, "symmetry": "A″", "allowed_in": "Raman and infrared", "gruneisen_parameter": -0.6, "slope_cm-1_per_GPa": -0.7, "kinetic_energy_and_motion": "Sn 66%, As 27%"}, {"frequency_cm-1": 93, "symmetry": "A′", "allowed_in": "Raman and infrared", "gruneisen_parameter": -0.6, "slope_cm-1_per_GPa": -0.7, "kinetic_energy_and_motion": "Sn 66%, As 25%"}, {"frequency_cm-1": 126, "symmetry": "A″", "allowed_in": "Raman and infrared", "gruneisen_parameter": 0.2, "slope_cm-1_per_GPa": 0.3, "kinetic_energy_and_motion": "Sn 78%"}, {"frequency_cm-1": 134, "symmetry": "A′", "allowed_in": "Raman and infrared", "gruneisen_parameter": 0.1, "slope_cm-1_per_GPa": 0.2, "kinetic_energy_and_motion": "As 56%, Sn 33%"}, {"frequency_cm-1": 156, "symmetry": "A″", "allowed_in": "Raman and infrared", "gruneisen_parameter": 0.3, "slope_cm-1_per_GPa": 0.7, "kinetic_energy_and_motion": "As 73%"}, {"frequency_cm-1": 185, "symmetry": "A′", "allowed_in": "Raman and infrared", "gruneisen_parameter": 0.08, "slope_cm-1_per_GPa": 0.2, "kinetic_energy_and_motion": "P 59%, Sn 18%, Be 16%"}, {"frequency_cm-1": 212, "symmetry": "A′", "allowed_in": "Raman and infrared", "gruneisen_parameter": 1.08, "slope_cm-1_per_GPa": 3.1, "kinetic_energy_and_motion": "As 70%, Sn 25%"}, {"frequency_cm-1": 218, "symmetry": "A″", "allowed_in": "Raman and infrared", "gruneisen_parameter": 1.02, "slope_cm-1_per_GPa": 3.0, "kinetic_energy_and_motion": "As 75%, Sn 19%"}, {"frequency_cm-1": 232, "symmetry": "A″", "allowed_in": "Raman and infrared", "gruneisen_parameter": 1.03, "slope_cm-1_per_GPa": 3.3, "kinetic_energy_and_motion": "As 57%, Sn 42%"}, {"frequency_cm-1": 238, "symmetry": "A′", "allowed_in": "Raman and infrared", "gruneisen_parameter": 0.96, "slope_cm-1_per_GPa": 3.1, "kinetic_energy_and_motion": "As 65%, Sn 28%"}, {"frequency_cm-1": 273, "symmetry": "A″", "allowed_in": "Raman and infrared", "gruneisen_parameter": 1.11, "slope_cm-1_per_GPa": 4.1, "kinetic_energy_and_motion": "P 69%, As 17%"}, {"frequency_cm-1": 302, "symmetry": "A′", "allowed_in": "Raman and infrared", "gruneisen_parameter": 1.02, "slope_cm-1_per_GPa": 4.2, "kinetic_energy_and_motion": "P 79%"}, {"frequency_cm-1": 318, "symmetry": "A″", "allowed_in": "Raman and infrared", "gruneisen_parameter": 0.94, "slope_cm-1_per_GPa": 4.1, "kinetic_energy_and_motion": "P 75%, Sn 17%"}, {"frequency_cm-1": 334, "symmetry": "A″", "allowed_in": "Raman and infrared", "gruneisen_parameter": 1.02, "slope_cm-1_per_GPa": 4.6, "kinetic_energy_and_motion": "P 92%"}, {"frequency_cm-1": 336, "symmetry": "A′", "allowed_in": "Raman and infrared", "gruneisen_parameter": 1.08, "slope_cm-1_per_GPa": 5.0, "kinetic_energy_and_motion": "P 83%"}, {"frequency_cm-1": 461, "symmetry": "A′", "allowed_in": "Raman and infrared", "gruneisen_parameter": 1.83, "slope_cm-1_per_GPa": 11.5, "kinetic_energy_and_motion": "Be 93%; stretches Be–As"}, {"frequency_cm-1": 462, "symmetry": "A″", "allowed_in": "Raman and infrared", "gruneisen_parameter": 1.79, "slope_cm-1_per_GPa": 11.3, "kinetic_energy_and_motion": "Be 93%; stretches Be–As"}, {"frequency_cm-1": 500, "symmetry": "A′", "allowed_in": "Raman and infrared", "gruneisen_parameter": 1.53, "slope_cm-1_per_GPa": 10.4, "kinetic_energy_and_motion": "Be 89%; stretches Be–As"}, {"frequency_cm-1": 507, "symmetry": "A″", "allowed_in": "Raman and infrared", "gruneisen_parameter": 1.64, "slope_cm-1_per_GPa": 11.4, "kinetic_energy_and_motion": "Be 86%; stretches Be–As and Be–P"}, {"frequency_cm-1": 546, "symmetry": "A″", "allowed_in": "Raman and infrared", "gruneisen_parameter": 1.68, "slope_cm-1_per_GPa": 12.6, "kinetic_energy_and_motion": "Be 91%; stretches Be–P"}, {"frequency_cm-1": 559, "symmetry": "A′", "allowed_in": "Raman and infrared", "gruneisen_parameter": 1.82, "slope_cm-1_per_GPa": 13.9, "kinetic_energy_and_motion": "Be 78%, P 21%; stretches Be–P"}], "bulk_modulus_GPa": 73, "percent_change_of_axes_for_1_percent_of_volume": {"a": 0.33, "b": 0.34, "c": 0.33}}, "ground_state": {"method": "r²SCAN", "program": "dft", "energy_above_hull_meV_per_atom": 5, "magnetic_order": "none"}, "notes_on_the_results": {"notes": ["A separate calculation of its harmonic spectrum, by frozen waves, found no imaginary mode at its own wavevectors.", "The remaining notes are on the crystal's structure and ground state.", "At its size, the gap in r²SCAN is typically 20 to 40% too narrow, by our tests, and can be under half the real one."]}, "run_times": {"this_property": ["r²SCAN relaxation in a fixed cell, 7 runs (8 atoms, 245 k-points): from 7 s (1 step) to 54 s (4 steps) on 16 vCPUs, summing to 2.3 min.", "r²SCAN DFPT Γ-point phonons with their ground state, 3 runs (8 atoms, 128 k-points): 15 to 49 s each on 16 vCPUs, summing to 82 s.", "Together these used 59 vCPU-minutes."]}}